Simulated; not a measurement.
{"formula": "Zr3CoAl3Ge2", "space_group": "P-62m", "property": "magnetic moments under pressure", "method": {"name": "r²SCAN, from cells of slightly less and more volume with the shape and atoms relaxed, at 0 K", "program": "dft", "known_error": "In our tests of r²SCAN on three strongly magnetic metals, the net moment's fall with pressure was within 12% of the measured one in two of them, but three times too small in YFe₂, and in 29 crystals whose d ln m/d ln V was 1 or more, another meta-GGA found no magnetic order in half, and typically differed by a factor of two in the rest."}, "notes": ["The remaining notes are on the crystal's structure and ground state.", "r²SCAN puts the magnetic metals Cr, Fe and Co too low in energy beside many of their compounds, so one that has been made can seem unstable, most of all where that element is among its competing phases.", "r²SCAN can give a metal moments that are too large, or that the real one lacks, and can choose the wrong order."], "values": {"log_moment_slope_with_log_volume": 1.13, "hydrostatic_bulk_modulus_GPa": 130}, "structure": {"cell": {"a": 6.715, "c": 3.896}, "sites": [["Zr", "3f", 0.3899, 0, 0], ["Co", "1a", 0, 0, 0], ["Al", "3g", 0.766, 0, 0.5], ["Ge", "2d", "1/3", "2/3", 0.5]], "relaxed_in": "r²SCAN", "starting_structure": "a calculated one from the Alexandria database"}, "ground_state": {"method": "r²SCAN", "program": "dft", "energy_above_hull_meV_per_atom": 22, "magnetic_order": "ferromagnetic"}, "notes_on_the_results": {"notes": ["With 2% less and more volume (steps of 0.02 in ln V), and the shape and atoms relaxed, in the same magnetic order, the pressure changes by +2.71 and −2.48 GPa, which is a bulk modulus of 130 GPa. Each 1% of volume changes a by 0.34% and c by 0.31%.", "The integral of the spin density's size, which is 0.23 μB per atom, changes by −2.25% when squeezed and by +2.28% when stretched, so d ln m/d ln V is 1.13. The net moment changes by −0.020 and +0.021 μB per formula unit."]}, "run_times": {"this_property": ["r²SCAN relaxation in a fixed cell, 5 runs (9 atoms, 832 k-points, spin-polarised): from 19 s (1 step) to 27 s (3 steps) on 16 vCPUs (AMD EPYC), summing to 1.9 min."]}}